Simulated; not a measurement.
{"formula": "CuPtSbSe3", "space_group": "P2_12_12_1", "property": "refractive index and optical absorption", "method": {"name": "r²SCAN by independent particles, moved to HSE06's gap, without excitons, local fields, phonons or spin–orbit coupling", "program": "dft", "known_error": "In our tests on 54 crystals with direct gaps over 1.2 eV, it missed the refractive index measured below the gap by 3% on average, while Abbe numbers were about a quarter too high, and absorption near the edge was often only half the measured."}, "notes": ["If p, d or f levels of Pt and Sb form a band edge, spin–orbit coupling mixes them, which can brighten a weak or forbidden transition, though not one that parity forbids, and can shrink the spread between polarisations.", "The onsets share the error of HSE06's gap. In our tests on nine compounds of Pd, Pt or Ir without moments, none an oxide, fluoride or chloride, HSE06 missed the measured gap by 0.3 eV on average, either way.", "Coordinates of k are in the reciprocal axes of the conventional cell.", "The remaining notes are on the crystal's structure and ground state.", "r²SCAN puts Cu's and Ag's filled d levels too high, so such a compound's gap is typically 0.6 to 1.1 eV too narrow, and can close."], "caution": "Some of these results are doubtful; see the notes after them.", "values": {"refractive_index_at_long_wavelengths": 4.35, "electronic_permittivity": 18.9, "refractive_index_at_589_nm": 4.33, "refractive_index_at_589_nm_by_polarisation": {"along a": 4.29, "along b": 4.38, "along c": 4.37}, "birefringence_at_long_wavelengths": 0.399, "birefringence_at_589_nm": 0.08, "abbe_number": null, "onset_of_direct_absorption_at_1_per_μm_eV": 1.13, "onset_above_band_gap_eV": 0.1, "onset_of_direct_absorption_at_10_per_μm_eV": 1.34, "direct_absorption_at_589_nm_per_μm": 57, "efficiency_of_an_ideal_solar_cell_0.5_μm_thick_by_direct_absorption_percent": 29.6}, "structure": {"cell": {"a": 5.078, "b": 7.986, "c": 13.235}, "sites": [["Cu", "4a", 0.033, 0.1142, 0.4435], ["Pt", "4a", 0.0165, 0.6403, 0.7471], ["Sb", "4a", 0.0917, 0.1287, 0.1406], ["Se", "4a", 0.2369, 0.1392, 0.9146], ["Se", "4a", 0.2447, 0.6295, 0.9119], ["Se", "4a", 0.2523, 0.6165, 0.2013]], "relaxed_in": "r²SCAN", "starting_structure": "a calculated one from the Open Quantum Materials Database"}, "ground_state": {"method": "r²SCAN", "program": "dft", "energy_above_hull_meV_per_atom": 20, "magnetic_order": "none"}, "notes_on_the_results": {"notes": ["Every transition is moved up by 0.49 eV, which makes the least direct gap 1.06 eV, as in HSE06. The band gap in HSE06 is 1.03 eV, and without phonons nothing is absorbed between the two.", "The transition across r²SCAN's least direct gap, at a point near k = (0.29, 0, 0), is forbidden or nearly so: its Kane energy 2|p|²/m is under 0.01 eV. The first transition at that point whose mean Kane energy is 1 eV or more lies 0.47 eV higher.", "Some polarisation reaches 1 per μm at 1.10 eV, and at 1.20 eV all of them do, a spread of 0.11 eV. By axis, it is first reached at 1.10 eV along a, 1.13 eV along b and 1.20 eV along c.", "Up to 8 eV, the mean ε₂, smoothed by 0.1 eV, has a peak of 25 at 1.7 eV.", "Light of 589 nm lies above the direct gap, so the index there is the real part of a complex one, which we haven't tested and which can change fast with the wavelength. The mean index doesn't rise from 656 nm to 486, where it is 4.50 and 3.69, so it has no Abbe number.", "Sunlight (AM1.5G) offers 46.4 mA/cm² above the band gap of 1.03 eV, of which a film 500 nm thick on a mirror, with no reflection at its front, absorbs 43.3. With only the radiative loss of a perfect absorber with that gap, a film's efficiency would be 29.6%.", "Spin–orbit coupling, which is left out, narrows the least direct gap by 0.09 eV, and may move the onsets by as much.", "The remaining notes are on the crystal's structure and ground state.", "The ground state's band edges weren't searched for again with spin–orbit coupling, so its gap with that may be too wide."]}, "run_times": {"this_property": ["HSE06 single point with band energies (24 atoms, 30 k-points, bands at 12 k-points): 65 s on 32 vCPUs (AMD EPYC).", "HSE06 single point (24 atoms, 30 k-points): 69 s on 32 vCPUs (Intel Xeon).", "r²SCAN single point with independent-particle optics (24 atoms, 60 k-points, 30-point k-mesh for the optics, 320 bands, k·p interpolation between the k-points): 4.6 min on 4 vCPUs (Intel Xeon).", "r²SCAN single point with independent-particle optics (24 atoms, 60 k-points, 1 k-point for the optics, 55 empty bands): 3.7 min on 4 vCPUs (Intel Xeon).", "Together these used 1.7 vCPU-hours."]}}